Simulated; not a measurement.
{"formula": "La3Au3Bi4", "space_group": "I-43d", "property": "point defect", "of": {"defect": "Zr on La's site"}, "method": {"name": "HSE06 supercell at one k-point, with the atoms held where r²SCAN+rVV10 left them after a search in PBEsol, and corrected for its size", "program": "VASP 6.6.1, with our DFT code for the band gap and the permittivities, and pydefect 0.10.1 for the correction"}, "notes": ["Charges from +1 to −1 were calculated, in a supercell of 60 atoms whose images lie 10.3 Å apart. There, at one mean-value k-point, away from Γ, VASP relaxed ten defect structures with PBEsol, and then, with r²SCAN+rVV10, the best at each charge that the defect held. A relaxation stops, often at its first step in the second functional, once it is predicted to gain under 4 meV more in the first or 8 meV in the second, and that gain is counted. One that runs out of steps may have up to 50 meV left. The size correction (after Kumagai and Oba) uses a static permittivity of 34.", "Only the nearest neighbours are listed, so longer bonds may be left out.", "A shallow level's depth isn't the hybrid's own, since the model takes its mass and permittivity from the study in r²SCAN.", "The remaining notes are on the crystal's structure and ground state.", "The ground state's band edges weren't searched for again with spin–orbit coupling, so its gap with that may be too wide. The ground state's two gaps alone don't show whether spin–orbit coupling has inverted the bands.", "Without spin–orbit coupling, the gap in r²SCAN+rVV10 of a compound of Pb, Bi or Po can be far wider than the real one, as it is in PbTe and Bi₂Te₃.", "With spin–orbit coupling a gap in r²SCAN+rVV10 is usually too narrow, unless the bands are inverted, so it needn't be nearer the real one than the gap without."], "caution": "Some of these results are doubtful; see the notes after them.", "structure": {"cell": {"a": 10.334}, "sites": [["La", "12a", 0.375, 0, 0.25], ["Au", "12b", 0.875, 0, 0.25], ["Bi", "16c", 0.0874, 0.0874, 0.0874]], "relaxed_in": "r²SCAN+rVV10", "starting_structure": "a calculated one from the Materials Project"}, "values": {"host_band_gap_eV": 0.77, "stable_charges": [1, 0], "transition_levels": [{"charges": "+1/0", "above_valence_band_eV": 0.77, "below_conduction_band_eV": 0.0, "kind": "shallow donor"}]}, "ground_state": {"method": "r²SCAN+rVV10", "program": "our DFT code", "energy_above_hull_meV_per_atom": 0, "magnetic_order": "none"}, "notes_on_the_results": {"notes": ["VASP then ran HSE06 on two of the defect's structures and on the perfect cell, with the atoms held. Those are the states that were stable in r²SCAN or might become so, with any other spin that lay lowest in PBEsol but that neither of the two could hold, and the hybrid hasn't tested any other charge. The valence-band top is the perfect cell's highest level, moved by r²SCAN's step from its k-point to the true top, and the gap of 0.8 eV is HSE06's by our DFT code. These values leave out spin–orbit coupling, which narrows the ground state's gap by 0.20 eV.", "As the Fermi level rises through the gap, the defect's charge goes from +1 to 0. (+1/0) is shallow: no deeper state of its electron was found, and a hydrogen-like model with a calculated band mass of 0.21 free-electron masses binds it by under 0.01 eV. No negative state was found to be stable in the gap.", "Counting from the valence-band top, the study from r²SCAN+rVV10's energies, in the same gap, has (+1/0) shallow, under 0.01 eV from the conduction-band bottom by a hydrogen-like model.", "At a charge of +1, it has 4 Au at 2.93 to 2.98 Å and 8 Bi at 3.36 to 3.65 Å, where La had 4 Au at 3.16 Å and 8 Bi at 3.53 to 3.62 Å.", "Where Zr has a partly filled d or f shell, its levels are less sure, since its structures and spins come from semilocal functionals, and a hybrid too can misplace such a shell. Much of the conduction-band bottom lies on La, whose 4f levels r²SCAN+rVV10 misplaces, so the defect's levels are less sure than usual. At a charge of −1 the extra electrons spread widely from each of the search's usual starting structures that settled in PBEsol, whose conduction band lies too low. So four distorted starting structures were relaxed again at a k-point where that band lies 0.14 eV higher. None gave a settled structure with those electrons localised in the gap. A DX centre isn't ruled out."], "on_the_method": {"known_error": "Twenty donors' levels were 0.13 eV from measured ones on average, but the eight deeper than 0.1 eV were 0.3 off and the worst 1.2."}}, "run_times": {"this_property": ["Our DFT code, r²SCAN single point, 2 runs (20 atoms): 20 s (3×3×3 k-mesh) and 44 s (5×5×5 k-mesh) on 4 vCPUs (AMD EPYC).", "Our DFT code, r²SCAN single point with band energies, 2 runs (20 atoms, 4×4×4 k-mesh): 18 s (bands at 20 k-points) and 32 s (bands at 28 k-points) on 16 vCPUs (AMD EPYC).", "Our DFT code, r²SCAN single point with band energies (20 atoms, 4×4×4 k-mesh, bands at 12 k-points): 56 s on 4 vCPUs (AMD EPYC).", "Our DFT code, HSE06 single point with band energies (20 atoms, 3×3×3 k-mesh, bands at 3 k-points): 4.8 min on 16 vCPUs (AMD EPYC).", "Our DFT code, r²SCAN single point with band energies (20 atoms, 32 k-points, bands at 4 k-points): 32 s on 4 vCPUs (AMD EPYC).", "Our DFT code, r²SCAN DFPT Γ-point phonons, permittivity and Born charges with their ground state (20 atoms, 5×5×5 k-mesh, further k-points of its own for the field's response): 5.3 min on 16 vCPUs (AMD EPYC).", "pydefect, finite-size charge corrections, 10 runs: 2 to 3 s each on 4 vCPUs, summing to 22 s.", "Its runs, timed or not, include those on the perfect crystal, and the semilocal search for the defect's structures."]}}